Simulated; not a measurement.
{"formula": "Ca3Bi2O7", "space_group": "Cmc2_1", "property": "surface energy and work function", "of": {"face": "(2 0 1)", "terminations": ["Bi, with Bi at 0.44 Å and 2 O at 0.73 Å beneath it as cut", "Ca, with 2 O at 0.55 Å beneath it as cut"]}, "method": {"name": "r²SCAN on a slab", "program": "dft", "known_error": "In our r²SCAN tests, work functions were 0.2 eV too low on average and up to 0.7 (37 faces of 16 crystals), and five elements' mean surface energies within 21% of measurement; compounds' are untested."}, "notes": ["The surface stress is rough: in our test on one face of a metal, it went from 0.8 to 1.9 N/m with the mesh and the thickness.", "The slab's two sides differ, so its energy and stress are their means, and any pair of numbers is in the order of the terminations.", "The slab is bare and stoichiometric. A learned potential (PET-OMat) chose its cut and starting positions, from which r²SCAN relaxed it, with its middle held. A reconstruction may have been missed, and no other thickness was tried.", "The values leave out spin–orbit coupling."], "caution": "Some of these results are doubtful; see the notes after them.", "values": {"mean_surface_energy_J_per_m2": 0.82, "work_function_eV": null, "mean_tensile_surface_stress_averaged_over_directions_N_per_m": 1.0, "outer_atoms_move_out_from_slab_middle_A": [{"Bi": 0.05}, {"Ca": -0.23}]}, "structure": {"cell": {"a": 20.144, "b": 5.811, "c": 6.051}, "sites": [["Ca", "4a", 0, 0.2299, 0], ["Ca", "8b", 0.1958, 0.2394, 0.1231], ["Bi", "8b", 0.1039, 0.2548, 0.5566], ["O", "4a", 0, 0.3892, 0.6286], ["O", "8b", 0.0772, 0.0591, 0.2464], ["O", "8b", 0.135, 0.444, 0.8538], ["O", "8b", 0.2047, 0.1306, 0.4993]], "relaxed_in": "r²SCAN", "starting_structure": "a calculated one from the Materials Project", "slab": {"atoms": 48, "thickness_A": 10.4, "surface_cell": {"a": 5.81, "b": 12.1, "gamma": 103.9}}}, "ground_state": {"method": "r²SCAN", "program": "dft", "energy_above_hull_meV_per_atom": 64, "magnetic_order": "none"}, "notes_on_the_results": {"notes": ["The crystal has next to no gap, but the slab has one of 0.34 eV, and its Fermi level is taken at the middle of that. So its levels are unreliable, and aren't given as values.", "Relaxed in a learned potential, the crystal itself gains a little by distorting, which may have lowered this surface energy by up to 0.06 J/m².", "The cut breaks 11.7 Ca–O (2.36 to 2.76 Å) and 8.8 Bi–O (2.18 to 2.28 Å) bonds per nm², besides 1.5 Ca–O (3.12 Å) contacts, for the two new faces together.", "Another cut of this face gives 0.82 J/m², as the mean of its two sides.", "The remaining notes are on the crystal's structure and ground state.", "By the formula's charges, its Bi has a partly filled s shell, so in the real crystal those ions may split into two valences and open a gap. In our tests BaBiO₃, SrBiO₃ and BiO₂ were metals with one Bi site, but had gaps in lower forms with two."]}, "run_times": {"this_property": ["The learned potential PET-OMat, first guess at the structure, which DFT may not use (24 atoms): 12 s on 4 vCPUs (Intel Xeon).", "The learned potential PET-OMat, screening and relaxations of candidate slabs, 4 runs (at most 112 atoms): from 2.4 min (1 face) to 12 min (14 faces) on 16 vCPUs (AMD EPYC), summing to 23 min.", "r²SCAN relaxation in a fixed cell, 4 runs (cell with vacuum): from 92 s (48 atoms, 21 k-points, 7 steps) to 4.4 min (96 atoms, 12 k-points, 15 steps) on 16 vCPUs (AMD EPYC), summing to 12 min.", "r²SCAN single point, 8 runs: from 78 s (24 atoms, 648 k-points) to 5.0 min (96 atoms, 25 k-points, cell with vacuum) on 16 vCPUs (AMD EPYC), summing to 20 min.", "r²SCAN single point with band energies, 2 runs (48 atoms, cell with vacuum): 1.8 min (54 k-points, bands at 14 k-points) and 3.2 min (50 k-points, bands at 22 k-points) on 16 vCPUs (AMD EPYC).", "Together these used 16 vCPU-hours.", "These runs were for 4 cuts of its faces together."]}}